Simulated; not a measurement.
{"formula": "Sc3Al", "space_group": "Immm", "property": "optical response and colour of a metal", "method": {"name": "r²SCAN", "program": "dft", "known_error": "In our tests on 21 metals, its reflectance near 633 nm missed the measured one by 4 percentage points in the median, but by 19 to 28 in copper, TiN and AuAl₂, and in an earlier test by 38 in VN."}, "notes": ["The spectrum is that of independent particles, without local fields or spin–orbit coupling. The free electrons' damping isn't calculated, but taken as 0.1 eV. The transitions between bands are smeared by 0.1 eV, and their lifetimes, which would smooth peaks and dips, are left out.", "A reflectance is a flat surface's at normal incidence, and the colour is that of its mirror reflection in daylight. They and ε are means over polarisations. The film is free-standing and has that mean ε, and the sunlight is AM1.5G. The sphere is far smaller than the wavelength, and a value for a range is a mean over photon energy.", "The lowest plasmon is taken as the first energy at which ε₁ rises through zero with an ε₂ under 2, or under 5 if that zero is sharp. The strongest peak of energy loss can lie far higher. Over 8 eV ε₁ often grazes zero, so the plasmon can be many eV wide, and another zero could have counted. Its energy hasn't been tested against measurement."], "caution": "The crystal's structure or ground state is in some doubt; see the notes after the results.", "structure": {"cell": {"a": 3.532, "b": 4.847, "c": 10.302}, "sites": [["Sc", "2a", 0, 0, 0], ["Sc", "4j", 0.5, 0, 0.2763], ["Al", "2c", 0.5, 0.5, 0]], "relaxed_in": "r²SCAN", "starting_structure": "a calculated one from the Alexandria database"}, "values": {"unscreened_plasma_energy_of_free_electrons_eV": 3.21, "least_unscreened_plasma_energy_over_polarisations_eV": 3.01, "polarisation_of_plasmon_and_onset": "none, as they are those of the mean ε", "lowest_plasmon_eV": 13.54, "interband_onset_eV": null, "reflectance_percent": {"450 nm": 50, "550 nm": 57, "633 nm": 53, "650 nm": 52}, "permittivity_at_633_nm": {"ε1": 1.9, "ε2": 21}, "interband_ε2": {"0.5 eV": 45, "0.75 eV": 35, "1 eV": 30, "1.25 eV": 22, "1.5 eV": 20, "2 eV": 21, "3 eV": 11, "5 eV": 5.3}, "colour_CIELAB": {"L*": 80, "a*": -5, "b*": 5, "C*": 7}, "sunlight_absorbed_by_an_opaque_piece_percent": 45, "daylight_through_a_10_nm_film_percent": 23, "width_of_hyperbolic_range_eV": 0.0, "absorption_of_a_small_sphere_in_water_um2_per_um3": {"400 to 700 nm": 18, "700 to 1350 nm": 6.0}, "mean_interband_ε2_from_800_to_2500_nm": 30}, "ground_state": {"method": "r²SCAN", "program": "dft", "energy_above_hull_meV_per_atom": 48, "magnetic_order": "none"}, "notes_on_the_results": {"notes": ["The free electrons' plasma energy is 3.21 eV (3.3 along a, 3.3 along b and 3.0 along c). The mean ε₁ first rises through zero at 0.84 eV, but with an ε₂ of 35 that is too damped to count as a plasmon. The lowest zero that is sharp, or has little loss, is the plasmon at 13.54 eV. By axis, the lowest plasmons are: none under 8 eV (a zero at 0.63 eV is too damped) along a, 5.57 eV (a zero at 0.50 eV is too damped) along b and none under 8 eV (a zero at 1.30 eV is too damped) along c.", "Up to 8 eV, the mean ε₂ of the transitions between bands has local peaks of 45 at 0.5 eV and 7.7 at 5.8 eV. It is already over 1 at 0.3 eV, the lowest energy that is looked at, so no onset is given. A clear window, in which it stays under 1 just above the plasmon, is looked for only where the plasmon lies under 5 eV.", "At 633 nm, by axis, ε is −0.27 + 22i along a, 5.3 + 24i along b and 0.50 + 17i along c. Depending on the polarisation, it reflects 55% along a, 53% along b and 50% along c, a contrast of 5 points.", "The absorption of a small sphere of it in water has no strong, clear peak between 0.5 and 5 eV, but rises to 82 μm² per μm³ by 5 eV. The sphere's plasmon needs ε₁ near −3.5 and a small ε₂.", "From 0.50 eV to 1.12 eV, ε₁ is negative for one polarisation and positive for another, and that is the widest of several such stretches. But to count as hyperbolic it has to be larger in size than ε₂ in both, and no such range is 0.05 eV wide. Within that stretch it comes nearest at 0.77 eV, where ε is 12 + 29i along a, −3.1 + 44i along b and −15 + 36i along c.", "The remaining notes are on the crystal's structure and ground state.", "The crystal lies 48 meV per atom above another structure of this formula, one from the Materials Project in space group P6_3/mmc."]}, "run_times": {"this_property": ["r²SCAN single point with independent-particle optics (4 atoms, 648 k-points, 324-point k-mesh for the optics, 60 bands, k·p interpolation between the k-points): 62 s on 4 vCPUs (Intel Xeon)."]}}